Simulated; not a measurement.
{"formula": "Bi2(SO4)3", "space_group": "P2_1/c", "property": "band gap", "method": {"name": "HSE06, without phonons or spin–orbit coupling, but for the values that name the coupling", "program": "dft", "known_error": "In our tests on 56 compounds of Tl, Pb or Bi, HSE06 without spin–orbit coupling missed the measured gap by 0.5 eV on average, and was usually too wide."}, "notes": ["The change that spin–orbit coupling makes to the gap is from HSE06 made self-consistent with it.", "HSE06's band edges weren't searched for again with the coupling, so its gap with that may really be narrower.", "In our tests on 16 gaps under 4 eV, HSE06 with the coupling was 0.2 eV narrower than measured on average, and it can be 1 eV narrower in an ionic crystal.", "Coordinates of k are in the reciprocal axes of the conventional cell."], "caution": "The crystal's structure or ground state is in some doubt; see the notes after the results.", "values": {"band_gap_eV": 5.63, "gap_type": "indirect", "valence_top_at": "zone-boundary point k = (0.5, 0, 0)", "conduction_bottom_at": "Γ", "least_direct_gap_eV": 5.73, "least_direct_gap_at": "Γ", "band_gap_with_spin_orbit_eV": 4.51, "least_direct_gap_with_spin_orbit_eV": 4.6}, "structure": {"cell": {"a": 8.814, "b": 9.433, "c": 14.483, "beta": 121.83}, "sites": [["Bi", "4e", 0.155, 0.0406, 0.3829], ["Bi", "4e", 0.3519, 0.0274, 0.1176], ["S", "4e", 0.0527, 0.7596, 0.5083], ["S", "4e", 0.2457, 0.1057, 0.8389], ["S", "4e", 0.4763, 0.6352, 0.8696], ["O", "4e", 0.0229, 0.6201, 0.9352], ["O", "4e", 0.0279, 0.6919, 0.0972], ["O", "4e", 0.0751, 0.1459, 0.0549], ["O", "4e", 0.1032, -0.0023, 0.7914], ["O", "4e", 0.1712, 0.2519, 0.2996], ["O", "4e", 0.2366, 0.7052, 0.5575], ["O", "4e", 0.4016, 0.6406, 0.9394], ["O", "4e", 0.3389, 0.0997, 0.959], ["O", "4e", 0.3771, 0.078, 0.8063], ["O", "4e", 0.3319, 0.095, 0.5663], ["O", "4e", 0.3731, -0.0249, 0.2843], ["O", "4e", 0.4594, 0.7721, 0.8155]], "relaxed_in": "r²SCAN", "starting_structure": "a calculated one from the Materials Project"}, "ground_state": {"method": "r²SCAN", "program": "dft", "energy_above_hull_meV_per_atom": 20, "band_gap_eV": 4.71, "band_gap_with_spin_orbit_eV": 3.62, "magnetic_order": "none"}, "notes_on_the_results": {"notes": ["The remaining notes are on the crystal's structure and ground state.", "The crystal's relaxation moved far from the starting structure.", "The crystal lies 20 meV per atom above another structure of this formula, one from the Materials Project in space group C2/c.", "The ground state's band edges weren't searched for again with spin–orbit coupling, so its gap with that may be too wide."]}, "run_times": {"this_property": ["HSE06 single point with band energies (68 atoms, 6 k-points, bands at 7 k-points): 75 s on 32 vCPUs (Intel Xeon).", "HSE06 single point (68 atoms, 4 k-points): 32 s on 32 vCPUs (Intel Xeon).", "HSE06+SOC single point (68 atoms, 4 k-points): 5.7 min on 32 vCPUs (Intel Xeon).", "Together these used 4.0 vCPU-hours."]}}